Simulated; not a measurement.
{"material": "amorphous LaPO₄ on GaN", "family": "amorphous insulators on GaN and silicon carbide", "design": {"channel": "GaN", "host": "P", "guest": "La", "share": 0.5, "nitrogen": 0}, "what": "one cell of amorphous LaPO₄", "formula": "La17O68P17", "method": "Quenched from the melt with the learned potential PET-MAD, which also gave the vibrations, and relaxed with its cell in r²SCAN (our DFT code). The gap with vibrations is from one snapshot, so its difference from the gap at rest is noisy. A gap is at Γ. It passes over one filled level for every 20 anions, and up to as many empty ones that are spread over fewer than ten atoms. The optical permittivity is from r²SCAN in VASP.", "check_against_measurements": {"summary": "Barriers for holes were compared with 18 photoemission values from three groups, mostly of simple oxides on GaN. A change of insulator within one group's values was 0.63 eV off, against 1.03 eV for predicting no change, but among the metal oxides alone it was hardly better than predicting no change. Barriers for electrons failed the same check (1.6 eV off, no better than no change), and oxynitrides, the interface's own dipole and the other properties are unchecked.", "properties": {"barrier for holes": {"bar": "missed, with an error in a change of 0.63 eV, where 0.5 was allowed and predicting no change gives 1.03", "least_change_taken_as_resolved": "0.65 eV"}}, "failed": {"barrier for electrons": "an error in a change of 1.63 eV, against a bar of 0.50 and 1.60 for predicting no change"}}, "known_limit": "Against 12 measured cases on GaN and SiC, ten of this method's conduction edges were within about 0.8 eV, as often high as low. MgO's was about 3 eV too low, and that of an oxide of Al and Ti 1.5 eV too high. So a change in the barrier for electrons between insulators was no better than predicting none.", "caveats": ["By our own rule, a cell is partly crystallised if its cations' strongest Bragg peak is over half a perfect crystal's. Glassy ones have 0.15 to 0.4 of it, and some lie between.", "The hybrid's gaps of these glasses can miss those of real films by about 2 eV either way. Silica's is 9.9 eV against a measured 8.9 (Afanas'ev and Stesmans, 2000), and MgO's barriers on GaN are 2.3 eV for holes and 0.1 for electrons, against a measured 1.2 and 2.8 (Supardan and colleagues, 2019)."], "quench_ps": 13.8, "partly_crystallised": false, "density_g_cm3": 4.122, "optical_permittivity_zz": 2.935, "gap_ev": {"r2scan": 4.784, "hse06": 6.165, "dielectric_dependent_pbe0": 7.751, "dielectric_dependent_pbe0_with_vibrations": 7.621}, "cations": {"La": {"anions_around": 7.235, "median_bond_angstrom": 2.538}, "P": {"anions_around": 4.0, "median_bond_angstrom": 1.538}}, "largest_force_left_ev_angstrom": 0.428, "structure_from_learned_potential": {"lattice_angstrom": [[11.604, 0.0, 0.0], [0.0, 11.604, 0.0], [0.0, 0.0, 11.604]], "sites_fractional": [["O", 0.4882, 0.0759, 0.5722], ["La", 0.2119, 0.3343, 0.1137], ["La", 0.9471, 0.4397, 0.3747], ["O", 0.3198, 0.1828, 0.2421], ["La", 0.3306, 0.8912, 0.8581], ["O", 0.1329, 0.2598, 0.3168], ["O", 0.8446, 0.9171, 0.3445], ["La", 0.6075, 0.3774, 0.0446], ["O", 0.2317, 0.751, 0.7426], ["O", 0.782, 0.0212, 0.5227], ["P", 0.0427, 0.3798, 0.6623], ["O", 0.3672, 0.5169, 0.7642], ["O", 0.8265, 0.4034, 0.016], ["O", 0.6433, 0.9788, 0.3616], ["O", 0.6397, 0.2382, 0.3913], ["P", 0.4433, 0.9162, 0.1008], ["O", 0.4943, 0.4631, 0.2026], ["O", 0.0233, 0.713, 0.7636], ["P", 0.892, 0.9971, 0.609], ["O", 0.7724, 0.527, 0.4414], ["O", 0.5965, 0.0735, 0.8131], ["La", 0.9707, 0.1118, 0.348], ["O", 0.6847, 0.8735, 0.8061], ["O", 0.7156, 0.4166, 0.6197], ["O", 0.6622, 0.586, 0.0699], ["O", 0.1257, 0.8156, 0.2111], ["O", 0.8742, 0.5896, 0.1153], ["O", 0.0879, 0.1748, 0.0664], ["O", 0.2451, 0.5017, 0.0226], ["O", 0.5317, 0.9177, 0.95], ["P", 0.1113, 0.793, 0.7041], ["P", 0.4546, 0.5758, 0.845], ["P", 0.3957, 0.9835, 0.5947], ["O", 0.5995, 0.2148, 0.1858], ["O", 0.3941, 0.6844, 0.8963], ["O", 0.0953, 0.9123, 0.7647], ["O", 0.2553, 0.487, 0.2512], ["P", 0.2503, 0.5484, 0.3687], ["O", 0.1068, 0.7954, 0.5737], ["La", 0.1759, 0.5813, 0.8648], ["O", 0.0067, 0.7993, 0.0256], ["O", 0.2202, 0.276, 0.8418], ["O", 0.9116, 0.2676, 0.4166], ["O", 0.1808, 0.053, 0.3493], ["O", 0.141, 0.9668, 0.0574], ["P", 0.3369, 0.2198, 0.8769], ["La", 0.3158, 0.3624, 0.6203], ["O", 0.9995, 0.0137, 0.5348], ["O", 0.7653, 0.7771, 0.0978], ["P", 0.6355, 0.9719, 0.8821], ["La", 0.3862, 0.6043, 0.1186], ["O", 0.1381, 0.465, 0.7008], ["P", 0.0353, 0.0586, 0.0464], ["P", 0.9291, 0.4735, 0.0595], ["O", 0.3695, 0.9341, 0.4717], ["La", 0.1951, 0.8441, 0.4034], ["O", 0.9464, 0.0244, 0.1366], ["O", 0.3081, 0.0893, 0.8839], ["P", 0.7434, 0.9254, 0.4283], ["P", 0.2324, 0.1772, 0.343], ["O", 0.7758, 0.6189, 0.6486], ["O", 0.2195, 0.7718, 0.0166], ["O", 0.9574, 0.4435, 0.5876], ["O", 0.3024, 0.2032, 0.4513], ["P", 0.1202, 0.8297, 0.0816], ["La", 0.8932, 0.8524, 0.8627], ["O", 0.4684, 0.7949, 0.1428], ["O", 0.8732, 0.8773, 0.6563], ["La", 0.5453, 0.441, 0.3905], ["O", 0.2859, 0.0228, 0.6555], ["P", 0.7688, 0.6558, 0.0491], ["La", 0.6083, 0.2406, 0.6874], ["O", 0.9982, 0.5077, 0.953], ["La", 0.0955, 0.1266, 0.7509], ["La", 0.4816, 0.1061, 0.3596], ["La", 0.8166, 0.4655, 0.8048], ["O", 0.4473, 0.8857, 0.6722], ["O", 0.0007, 0.4208, 0.1551], ["O", 0.4195, 0.2478, 0.7758], ["O", 0.5658, 0.6085, 0.7841], ["La", 0.614, 0.7571, 0.6555], ["O", 0.493, 0.3343, 0.5528], ["O", 0.7378, 0.3688, 0.2502], ["P", 0.72, 0.5357, 0.5616], ["O", 0.8888, 0.0888, 0.7018], ["O", 0.5191, 0.0004, 0.1688], ["O", 0.1104, 0.2788, 0.6043], ["O", 0.9789, 0.3264, 0.7664], ["La", 0.7363, 0.9666, 0.1632], ["O", 0.3385, 0.4888, 0.45], ["O", 0.4779, 0.4996, 0.9505], ["O", 0.5958, 0.583, 0.5378], ["O", 0.9899, 0.0445, 0.9238], ["O", 0.1288, 0.5474, 0.4174], ["O", 0.2942, 0.6739, 0.3469], ["O", 0.7066, 0.8171, 0.4864], ["P", 0.6985, 0.2455, 0.2704], ["O", 0.8049, 0.6601, 0.9211], ["O", 0.736, 0.9993, 0.9643], ["O", 0.7897, 0.1518, 0.2517], ["O", 0.381, 0.265, 0.9921], ["O", 0.6712, 0.3456, 0.8471]]}, "structure_after_r2scan": {"lattice_angstrom": [[12.351, 0.194, 0.084], [0.194, 11.402, 0.104], [0.084, 0.104, 11.38]], "sites_fractional": [["O", 0.4661, 0.0576, 0.5621], ["La", 0.1951, 0.3363, 0.1268], ["La", 0.9931, 0.4521, 0.4049], ["O", 0.292, 0.1686, 0.2465], ["La", 0.306, 0.8732, 0.8288], ["O", 0.1262, 0.2624, 0.3334], ["O", 0.8303, 0.9283, 0.3402], ["La", 0.6283, 0.4159, 0.0511], ["O", 0.2089, 0.7338, 0.7147], ["O", 0.7555, 0.0291, 0.519], ["P", 0.0659, 0.3664, 0.6881], ["O", 0.3684, 0.4894, 0.765], ["O", 0.8368, 0.4151, 0.0321], ["O", 0.6377, 0.9907, 0.3379], ["O", 0.5923, 0.2372, 0.3596], ["P", 0.464, 0.9697, 0.0357], ["O", 0.4916, 0.4838, 0.199], ["O", 0.0148, 0.6973, 0.7595], ["P", 0.8518, 0.0015, 0.6133], ["O", 0.8306, 0.5448, 0.4553], ["O", 0.6106, 0.0795, 0.8049], ["La", 0.9625, 0.1268, 0.3605], ["O", 0.672, 0.8673, 0.8339], ["O", 0.7464, 0.4055, 0.6075], ["O", 0.677, 0.6156, 0.0847], ["O", 0.1366, 0.8067, 0.2107], ["O", 0.8794, 0.6075, 0.1199], ["O", 0.08, 0.1888, 0.0545], ["O", 0.2481, 0.503, 0.0305], ["O", 0.5886, 0.9829, 0.004], ["P", 0.0911, 0.7784, 0.6908], ["P", 0.4403, 0.5704, 0.8322], ["P", 0.3928, 0.9532, 0.5808], ["O", 0.6398, 0.2058, 0.1453], ["O", 0.3632, 0.6722, 0.8772], ["O", 0.0788, 0.8971, 0.7585], ["O", 0.2498, 0.481, 0.2658], ["P", 0.2697, 0.556, 0.3726], ["O", 0.0747, 0.7959, 0.5605], ["La", 0.174, 0.5801, 0.8708], ["O", 0.0103, 0.8053, 0.0327], ["O", 0.2368, 0.1088, 0.8429], ["O", 0.9242, 0.2881, 0.4384], ["O", 0.1636, 0.0503, 0.378], ["O", 0.1319, 0.9751, 0.0673], ["P", 0.3379, 0.1668, 0.8884], ["La", 0.3268, 0.3386, 0.6229], ["O", 0.9604, 0.0199, 0.5482], ["O", 0.7839, 0.8033, 0.0753], ["P", 0.6623, 0.9894, 0.8835], ["La", 0.3762, 0.6136, 0.111], ["O", 0.1639, 0.416, 0.75], ["P", 0.0335, 0.07, 0.0442], ["P", 0.9322, 0.4845, 0.074], ["O", 0.3731, 0.9066, 0.4546], ["La", 0.1982, 0.824, 0.4065], ["O", 0.947, 0.0479, 0.1399], ["O", 0.4085, 0.0473, 0.9335], ["P", 0.7275, 0.9357, 0.4156], ["P", 0.218, 0.17, 0.3568], ["O", 0.7795, 0.6091, 0.6629], ["O", 0.2094, 0.7799, 0.0035], ["O", 0.9984, 0.462, 0.6273], ["O", 0.2945, 0.1973, 0.4574], ["P", 0.1189, 0.834, 0.0815], ["La", 0.8951, 0.8492, 0.8704], ["O", 0.4299, 0.8483, 0.0109], ["O", 0.8365, 0.878, 0.6607], ["La", 0.54, 0.4514, 0.3924], ["O", 0.2819, 0.9796, 0.6396], ["P", 0.7804, 0.673, 0.0492], ["La", 0.6218, 0.2651, 0.7005], ["O", 0.0044, 0.5078, 0.9659], ["La", 0.0603, 0.104, 0.7273], ["La", 0.4588, 0.0914, 0.3546], ["La", 0.8433, 0.4618, 0.8081], ["O", 0.4484, 0.8594, 0.6633], ["O", 0.9967, 0.4339, 0.1769], ["O", 0.4057, 0.2193, 0.7894], ["O", 0.5333, 0.617, 0.7589], ["La", 0.6334, 0.7568, 0.6601], ["O", 0.5016, 0.3393, 0.569], ["O", 0.703, 0.3809, 0.2578], ["P", 0.7508, 0.5318, 0.5564], ["O", 0.8457, 0.0914, 0.7098], ["O", 0.4507, 0.0115, 0.1569], ["O", 0.1182, 0.2723, 0.6064], ["O", 0.9923, 0.3019, 0.7778], ["La", 0.7557, 0.0051, 0.1524], ["O", 0.3446, 0.4864, 0.4582], ["O", 0.4827, 0.5126, 0.9473], ["O", 0.6373, 0.5781, 0.5169], ["O", 0.9919, 0.0443, 0.9222], ["O", 0.163, 0.5969, 0.4314], ["O", 0.3273, 0.6693, 0.3291], ["O", 0.6887, 0.8266, 0.4746], ["P", 0.6829, 0.2498, 0.2639], ["O", 0.8105, 0.6563, 0.9178], ["O", 0.7698, 0.0179, 0.9387], ["O", 0.7827, 0.1711, 0.2873], ["O", 0.3222, 0.2436, 0.9923], ["O", 0.6866, 0.3694, 0.8515]]}, "run_times": ["r²SCAN and HSE06 on the channel's crystal in our DFT code (4 atoms): 11 s on 16 vCPUs (Intel Xeon).", "melt, quench and vibrations of the glass with PET-MAD, 6 runs (102 atoms): 2,076 to 2,611 s each on 4 vCPUs (AMD EPYC).", "r²SCAN relaxation of the glass in our DFT code, 6 runs (102 atoms): 250 to 768 s each on 16 vCPUs (AMD EPYC, Intel Xeon).", "levels of the glass in our DFT code, once with HSE06 and twice with dielectric-dependent PBE0, 6 runs (102 atoms): 249 to 305 s each on 16 vCPUs (AMD EPYC).", "melt and quench of the insulator on the channel with PET-MAD, 10 runs (285 atoms): 824 to 2,531 s each on 16 vCPUs (AMD EPYC, Intel Xeon).", "r²SCAN relaxation of the stack in our DFT code, 10 runs (375 atoms): 431 to 1,050 s each on 16 vCPUs (AMD EPYC, Intel Xeon)."]}